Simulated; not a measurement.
{"material": "amorphous InGaZnO₄", "defect": "Ni in place of Zn", "method": "These results are calculated by density functional theory, in the hybrid HSE06 unless a key names another functional. The film is modelled by 6 periodic cells, with no surface, which were chosen from 8 for a low energy and a wide gap. First the learned potential PET-MAD-S 1.6 quenched them from the melt at about 60 K/ps, with springs to keep hot anions from pairing. r²SCAN then aged each by keeping whichever of over 100 local disturbances lowered it, and r²SCAN+rVV10 relaxed it to zero stress. Plain r²SCAN then relaxed its atoms once more. Each site is a random Zn atom of a cell. The film only relaxes about the defect, and isn't melted or annealed with it, so an impurity that was there during growth may be bonded otherwise. Our plane-wave PAW DFT code relaxed each charge at fixed volume and spin, first in r²SCAN (500 eV) from distorted starts and from the neighbouring charges' structures, and then in HSE06 (450 eV) from the best of those, at the k-point (¼, ¼, ¼), with Γ too for the band edges. Spin–orbit coupling and zero-point motion are left out. Charged cells have Kumagai and Oba's correction, and vertical levels that of Gake et al., both in our own code, with the film's dielectric constants from perturbation theory in r²SCAN, at Γ in one to three of its cells.", "known_error": "In our tests, mostly on vacancies, H and main-group guests in oxides and nitrides, a site's thermodynamic level in HSE06 moved by 0.05 eV in VASP at the same structures (root mean square), by 0.2 in a cell four times as large, and by 0.2 with 60% more starts, which moved a mean of six sites by 0.1. Most hardly moved, and a few by 1 eV or more. Those starts moved HSE06's vertical levels by 0.4 eV, and formation energies in both HSE06 and r²SCAN by 0.2, apart from two sites in Si₃N₄. Where we compared them, HSE06's gaps of such cells lay from about 1.5 eV under measured ones (SiO₂ and AlN) to about 1 over (Nb₂O₅), so whether a level near an edge is in a real film's gap isn't settled.", "check_against_measurements": "In HSE06, eleven vertical levels in amorphous oxides were 0.9 eV from measured absorption, photoemission and detrapping energies (root mean square), which misses our bar of 0.6, though an absorption also has the attraction that these leave out. The error in a change was 1.2 eV, against 2.1 for predicting none. HSE06's thermodynamic levels in two silicate glasses failed against redox potentials in melts: under 80% of pairs were in order, and changes were worse than predicting none. A melt compensates each charge and these cells don't, and the errors follow the defect's charge, by about 1 eV for each unit.", "definitions": "A level is the Fermi level at which two relaxed charges are equal in energy, whatever barrier lies between them. A vertical level keeps the atoms of its first charge, and has no attraction between electron and hole. Each method's edges are its own highest filled and lowest empty levels of the same cell with nothing added. They can be tail states, and they and the film's own traps can lie on the miscoordinated atoms that a fast quench leaves. U is the level at which a charge gains an electron less that at which it loses one. It is given only at sites where every carrier is on or beside the defect, and the spin on the Ni changes in both steps with no bond between anions made or broken, so its mean needn't be the difference of the mean levels. A carrier counts as spread if under about half of it lies in a sphere of 15 atoms' volume. So small a cell can't hold a shallow, hydrogen-like state. A state with no unpaired electron is spin-restricted. Each method has its own state of each charge, which is the lowest that it found, except that one with a spread carrier has to be 0.7 eV lower to count, and one with a carrier trapped elsewhere 0.5 eV. Charges that weren't tried can be lower, as the film itself can trap further carriers. A bond is any contact within 0.45 Å of the covalent radii's sum that no third atom bridges at over 80°. Formation energies have the Fermi level at the method's own valence edge, and exchange atoms with fcc Ni and hcp Zn. They leave out what the glass itself gained, where undoing the defect shows a gain. If the Ni held all the change, its formal valence would be the charge plus 2. An atom's spin or share is that in its Voronoi cell.", "charges_tried": ["+2", "+1", "0", "−1"], "site": "1 of 6", "place_angstrom": [10.31, 8.85, 5.02], "bonds_of_the_Zn_that_was_there_in_r2scan": "O at 1.89, O at 1.97, O at 1.99, O at 2.16 Å", "the_host_cells_atoms_by_number_of_bonds_in_r2scan": {"Ga": {"4": 6, "5": 8, "6": 1}, "In": {"5": 6, "6": 9}, "O": {"2": 1, "3": 20, "4": 38, "5": 1}, "Zn": {"4": 11, "5": 3, "6": 1}}, "structure_before_relaxing_made_from_the_r2scan_host": {"lattice_angstrom": [[10.942, -0.154, -0.306], [-0.154, 10.827, 0.158], [-0.302, 0.157, 10.75]], "positions_angstrom": {"Ga1": [3.92, 10.62, 8.98], "Ga2": [4.67, 2.75, 1.48], "Ga3": [8.18, 0.43, 5.32], "Ga4": [5.01, 9.77, 6.33], "Ga5": [0.41, 10.18, 9.8], "Ga6": [4.98, 7.7, 8.51], "Ga7": [7.88, 6.59, 10.1], "Ga8": [2.89, 10.76, 1.01], "Ga9": [5.82, 5.01, 3.67], "Ga10": [0.45, 5.38, 10.34], "Ga11": [8.26, 3.6, 6.56], "Ga12": [8.92, 6.56, 2.73], "Ga13": [6.26, 7.88, 3.9], "Ga14": [7.44, 6.81, 6.64], "Ga15": [8.37, 9.06, 1.46], "In16": [-0.2, 1.94, 5.29], "In17": [5.55, 2.37, 5.08], "In18": [5.66, 10.84, 2.97], "In19": [5.35, 5.43, 0.11], "In20": [1.69, 7.91, 7.05], "In21": [1.86, 0.28, 6.72], "In22": [2.35, 1.67, 3.27], "In23": [3.07, 6.03, 2.58], "In24": [0.12, 4.09, 2.6], "In25": [2.75, 7.51, -0.29], "In26": [2.45, 4.02, 5.53], "In27": [0.57, 8.9, 2.4], "In28": [7.82, 9.44, 8.82], "In29": [8.68, 3.73, 10.2], "In30": [10.15, 1.23, 0.97], "O31": [9.84, 9.07, 9.24], "O32": [10.08, 5.34, 3.38], "O33": [4.79, 6.64, 4.02], "O34": [7.09, 9.92, 10.76], "O35": [3.82, 6.34, 9.24], "O36": [3.52, 3.52, 7.54], "O37": [9.29, 3.31, 8.1], "O38": [1.39, 9.42, 11.23], "O39": [9.79, 8.13, 3.26], "O40": [4.58, 4.26, 5.17], "O41": [9.6, 5.67, 9.81], "O42": [1.33, 4.12, 9.21], "O43": [6.87, 3.57, 4.03], "O44": [8.33, 0.29, 7.45], "O45": [0.33, 1.56, 7.42], "O46": [2.93, 1.9, 1.26], "O47": [1.66, 6.07, 0.93], "O48": [4.3, 7.04, 1.15], "O49": [4.81, 9.42, 4.46], "O50": [6.53, 3.07, 7.01], "O51": [3.78, 11.0, 7.17], "O52": [2.11, 4.25, 3.4], "O53": [8.77, 2.26, 5.42], "O54": [2.21, -0.34, 2.62], "O55": [9.93, 10.03, 1.48], "O56": [2.04, 1.89, 5.3], "O57": [8.43, 5.36, 6.09], "O58": [6.29, 0.52, 5.81], "O59": [7.02, 4.96, 10.36], "O60": [2.82, 0.84, 9.75], "O61": [5.72, 6.28, 7.21], "O62": [6.14, 7.41, 10.08], "O63": [4.22, 3.69, 10.53], "O64": [6.76, 8.94, 2.45], "O65": [2.45, 5.96, 6.43], "O66": [1.06, 6.87, 9.0], "O67": [7.18, 8.17, 5.47], "O68": [4.83, 4.52, 2.15], "O69": [5.95, 9.24, 7.88], "O70": [6.26, 1.79, 1.43], "O71": [7.18, 6.3, 3.23], "O72": [4.48, 1.68, 3.42], "O73": [1.47, 9.47, 5.53], "O74": [0.13, 1.08, 10.25], "O75": [8.47, 7.42, 11.72], "O76": [7.66, 0.65, 3.5], "O77": [-0.36, 7.47, 6.56], "O78": [9.75, 10.63, 5.23], "O79": [3.97, 8.96, 9.68], "O80": [1.44, 9.65, 8.36], "O81": [11.18, 1.84, 2.84], "O82": [5.44, 1.08, 9.13], "O83": [4.58, 10.18, 1.33], "O84": [0.31, 4.06, 5.92], "O85": [2.0, 7.68, 3.3], "O86": [8.15, 7.33, 8.29], "O87": [9.11, 3.06, 1.6], "O88": [3.84, 8.24, 6.88], "O89": [8.72, 1.49, -0.64], "O90": [0.32, 3.55, 0.58], "Zn91": [0.23, 3.51, 7.78], "Zn92": [1.79, 2.4, -0.31], "Zn93": [9.68, 1.3, 8.42], "Zn94": [5.19, 4.44, 7.19], "Zn95": [7.72, 2.47, 2.73], "Zn96": [6.65, 0.99, 10.67], "Zn97": [2.66, 5.19, 8.29], "Zn98": [6.65, 1.21, 7.69], "Zn99": [5.57, 8.6, 0.63], "Zn100": [10.29, 5.62, 5.32], "Zn101": [4.0, 2.49, 9.1], "Zn102": [2.89, 9.17, 4.14], "Zn103": [4.2, 6.64, 5.83], "Zn104": [10.15, 7.34, 8.29], "Ni105": [10.31, 8.85, 5.02]}}, "gap_in_hse06_ev": 2.77, "gap_in_r2scan_ev": 1.57, "levels": [{"charges": "+2/+1", "above_valence_edge_in_hse06_ev": 0.18, "below_conduction_edge_in_hse06_ev": 2.59, "above_valence_edge_in_r2scan_ev": -0.28, "notes_on_hse06": ["Here the spin changes on the atoms beside the Ni, and hardly on the Ni itself."]}, {"charges": "+1/0", "above_valence_edge_in_hse06_ev": 1.24, "below_conduction_edge_in_hse06_ev": 1.52, "above_valence_edge_in_r2scan_ev": 0.82}, {"charges": "0/−1", "above_valence_edge_in_hse06_ev": null, "below_conduction_edge_in_hse06_ev": null, "notes_on_hse06": ["Here there is no value, as a carrier is spread over the cell at charge −1."]}], "vertical_levels": [{"from_charge": "+2", "to_charge": "+1", "above_valence_edge_in_hse06_ev": 1.81, "below_conduction_edge_in_hse06_ev": 0.96}, {"from_charge": "+1", "to_charge": "0", "above_valence_edge_in_hse06_ev": 2.28, "below_conduction_edge_in_hse06_ev": 0.49}, {"from_charge": "0", "to_charge": "+1", "above_valence_edge_in_hse06_ev": 0.24, "below_conduction_edge_in_hse06_ev": 2.53}], "states_in_hse06": [{"charge": "+2", "unpaired_electrons": 2, "carriers": "on or beside the defect", "lowest_of_the_charges_tried_at_fermi_levels": "below 0.18 eV", "formation_energy_in_r2scan_ev": 0.92, "correction_included_in_hse06_ev": 0.57, "bonds_of_the_added_Ni": "O at 1.79, O at 1.83, O at 1.90, O at 2.01 Å", "atoms_with_most_spin": [{"atom": "Ni105", "spin": 2.11}, {"atom": "O73", "spin": -0.93, "from_the_added_atom_angstrom": 2.7, "bonds": "In at 2.21, In at 2.26 Å"}, {"atom": "O78", "spin": 0.27, "from_the_added_atom_angstrom": 1.8, "bonds": "Ni at 1.79, Ga at 1.88, In at 2.43 Å"}, {"atom": "O39", "spin": 0.21, "from_the_added_atom_angstrom": 1.8, "bonds": "Ni at 1.83, Ga at 1.91, In at 2.16 Å"}], "other_minima": [{"uncorrected_energy_over_this_in_hse06_ev": 0.01, "unpaired_electrons": 4, "carriers": "some trapped elsewhere in the film"}, {"uncorrected_energy_over_this_in_hse06_ev": 0.55, "unpaired_electrons": 0}], "unpaired_electrons_tried_in_either_method": [0, 2, 4], "starts": {"HSE06": 3, "r²SCAN": 22}, "largest_force_ev_per_angstrom": 0.016, "relaxed_positions_of_atoms_that_moved_over_0.15_angstrom": {"Ga13": [6.43, 7.9, 3.89], "In27": [0.61, 8.96, 2.61], "O49": [5.06, 9.36, 4.45], "O67": [7.67, 8.09, 5.35], "O69": [5.97, 9.15, 7.72], "O73": [1.23, 9.58, 5.54], "O78": [9.6, 10.4, 5.33], "O83": [4.41, 9.95, 1.63], "Zn102": [3.5, 9.01, 3.28], "Zn103": [4.1, 6.74, 5.75], "Ni105": [9.59, 8.62, 5.09]}}, {"charge": "+1", "unpaired_electrons": 3, "carriers": "on or beside the defect", "lowest_of_the_charges_tried_at_fermi_levels": "above 0.18 eV and below 1.24 eV", "formation_energy_in_r2scan_ev": 0.64, "correction_included_in_hse06_ev": 0.17, "bonds_of_the_added_Ni": "O at 1.80, O at 1.83, O at 1.90, O at 2.00 Å", "atoms_with_most_spin": [{"atom": "Ni105", "spin": 2.11}, {"atom": "O78", "spin": 0.26, "from_the_added_atom_angstrom": 1.8, "bonds": "Ni at 1.80, Ga at 1.90, In at 2.27 Å"}, {"atom": "O39", "spin": 0.23, "from_the_added_atom_angstrom": 1.8, "bonds": "Ni at 1.83, Ga at 1.93, In at 2.18 Å"}, {"atom": "O77", "spin": 0.17, "from_the_added_atom_angstrom": 1.9, "bonds": "Ni at 1.90, Zn at 2.03, Zn at 2.16, In at 2.17 Å"}], "other_minima": [{"uncorrected_energy_over_this_in_hse06_ev": 0.13, "unpaired_electrons": 3}, {"uncorrected_energy_over_this_in_hse06_ev": 0.15, "unpaired_electrons": 3}, {"uncorrected_energy_over_this_in_hse06_ev": 0.4, "unpaired_electrons": 1}], "unpaired_electrons_tried_in_either_method": [1, 3], "starts": {"HSE06": 4, "r²SCAN": 17}, "largest_force_ev_per_angstrom": 0.009, "relaxed_positions_of_atoms_that_moved_over_0.15_angstrom": {"O39": [9.96, 8.09, 3.4]}}, {"charge": "0", "unpaired_electrons": 2, "carriers": "on or beside the defect", "lowest_of_the_charges_tried_at_fermi_levels": "above 1.24 eV", "formation_energy_in_r2scan_ev": 1.46, "bonds_of_the_added_Ni": "O at 1.88, O at 1.97, O at 2.01, O at 2.10 Å", "atoms_with_most_spin": [{"atom": "Ni105", "spin": 1.78}], "other_minima": [{"uncorrected_energy_over_this_in_hse06_ev": 0.17, "unpaired_electrons": 2}], "unpaired_electrons_tried_in_either_method": [0, 2], "starts": {"HSE06": 2, "r²SCAN": 11}, "largest_force_ev_per_angstrom": 0.007}, {"charge": "−1", "unpaired_electrons": 1, "carriers": "some spread over the cell", "bonds_of_the_added_Ni": "O at 1.88, O at 1.97, O at 2.00, O at 2.10 Å", "atoms_with_most_spin": [{"atom": "Ni105", "spin": 1.76}], "other_minima": [{"uncorrected_energy_over_this_in_hse06_ev": 0.0, "unpaired_electrons": 3}, {"uncorrected_energy_over_this_in_hse06_ev": 0.18, "unpaired_electrons": 1}], "unpaired_electrons_tried_in_either_method": [1, 3], "starts": {"HSE06": 5, "r²SCAN": 13}, "largest_force_ev_per_angstrom": 0.008}]}